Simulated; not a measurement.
{"material": "amorphous SiO₂/largely crystalline HfO₂ with an oxide layer of 75% U and 25% B", "family": "dipole layers between amorphous silica and largely crystalline hafnia", "design": {"dopant": "U", "codopant": "B", "share": 25}, "added_cations_1e14_per_cm2": {"B": 1.81, "U": 5.44}, "method": "Learned potentials made this structure. NEP89 quenched the two films, and PET-MAD relaxed them, and then, with every mass set to 25 u, melted the middle of the stack at 5000 K, held it at 3200 K for 4.5 ps, cooled it to 1400 K in 9 ps and then to 100 K, and relaxed it. r²SCAN at 500 eV (PAW, Γ point, dipole correction) then relaxed it for up to 12 steps, towards 0.12 eV/Å. Atoms tagged 0 stayed where the potentials put them, and those tagged 2 moved as one body. The undoped stacks' and crystalline oxides' values were calculated beforehand in the DFT code, with the same PAW files. A threshold shift is the vacuum step of a blank, which is the same stack with a layer of HfO₂, less this stack's.", "check_against_measurements": "This method missed its check: for six elements, differences between mean shifts were 0.32 V off, where 0.25 was allowed and predicting no change gives 0.44. That supports a large change's direction, and not its size. The other quantities are unchecked. No measured shift was compared for B. No measured shift was compared for U.", "limits": "There is no silicon channel, gate metal or fixed charge, and the layer was put at the interface by hand. The potentials have no explicit long-range electrostatics. PET-MAD's energies favour large dipoles more than r²SCAN's do, so it probably exaggerates differences between layers. The slab's free faces can set its gap. The melt's height is fixed by an assumed volume for each oxide, which the added thickness mostly repeats.", "note": "This is one small glass. Its step scatters from glass to glass by 0.6 to 1.2 V, depending on the layer, so only the mean of many is a prediction. A state's shares are as the DFT code divides it among the atoms, and another division would give other shares.", "zero_of_the_shifts": "The blank only adds HfO₂ to HfO₂, which should shift nothing, yet its vacuum step lies 0.26 ± 0.05 V from that of the stack with no layer, for an unknown cause. So the zero of these shifts is unsure by about that much, and those from the blank were mostly more negative than the measured ones.", "threshold_shift_of_all_cells_V": {"mean": -0.336, "standard_error": 0.064, "cells": 117, "mean_from_the_stack_with_no_layer": -0.076}, "left_out_of_the_mean_because": "the gap was under 0.2 eV", "r2SCAN": {"vacuum_step_hafnia_less_silica_eV": 0.932, "slab_gap_eV": 0.044, "highest_filled_state_shares": {"O": 0.96, "Si": 0.0, "Hf": 0.04, "U": 0.0, "B": 0.0}, "lowest_empty_state_shares": {"O": 0.11, "Si": 0.0, "Hf": 0.0, "U": 0.88, "B": 0.0}, "threshold_shift_V": -2.271, "largest_force_left_eV_per_angstrom": 0.093, "dopants": {"B": {"effective_coordination_number": 2.97, "oxygen_bond_angstrom": 1.369, "share_of_its_oxygens_on_Si": 0.5, "share_of_its_oxygens_on_Hf": 0.17}, "U": {"effective_coordination_number": 3.8, "oxygen_bond_angstrom": 1.967, "share_of_its_oxygens_on_Si": 0.27, "share_of_its_oxygens_on_Hf": 0.42}}, "Si_O_Si_bridges": 39, "oxygens_on_one_Si": 19, "O_O_bonds": 0}, "structure_from_the_learned_potentials": {"cell_angstrom": [10.5, 10.5, 31.0], "elements": "O Si O O O O Si O O O Si O O O Si O O Si O Si O Si O O O Si O Si Si O Si Si O O O O Si O O O O O Si O O O O O Si Si Si Si O O O O O O O O Si O O Si Si Si O O Si O Si O Hf O O O Hf Hf Hf O O O Hf Hf O O O Hf Hf O O Hf O O O O Hf O O Hf Hf Hf O O O O O O Hf O Hf O O O O O Hf O Hf Hf O Hf O Hf O O O O O O Hf O Hf O O O O O Hf Hf O O O O O U O O O B O O O U U O O O O O U O U O O O O U O O B O O", "tags": "10101111011001011011101010001011110111000010000100101010010000010110110022222221112212211212111112211222112221112121212121212121221122121211121111111111111111111111111111111", "positions_angstrom": [[0.933, 10.411, 17.191], [9.276, 6.598, 9.2], [1.46, 10.33, 10.81], [2.996, 5.014, 5.483], [7.08, 0.93, 11.674], [1.06, 8.929, 13.696], [1.3, 5.77, 12.718], [9.475, 0.639, 10.207], [1.563, 6.036, 7.214], [8.681, 6.611, 10.702], [0.211, 0.798, 11.215], [9.256, 2.443, 7.768], [2.486, 1.594, 9.208], [10.17, 0.362, 12.653], [8.118, 1.306, 7.657], [9.149, 8.442, 12.358], [7.254, 5.242, 12.509], [5.619, 5.34, 8.754], [3.81, 1.031, 11.323], [2.864, 0.374, 10.212], [1.89, 7.221, 12.32], [3.418, 9.474, 7.738], [5.431, 3.021, 11.795], [8.483, 7.932, 8.682], [1.707, 1.444, 14.714], [4.455, 5.193, 6.186], [5.246, 6.572, 5.824], [1.819, 4.564, 6.551], [5.419, 6.81, 20.541], [4.248, 5.209, 7.844], [6.923, 2.468, 12.1], [1.333, 3.583, 10.553], [1.09, 3.92, 16.138], [0.783, 4.904, 11.409], [0.328, 7.123, 9.147], [6.494, 7.517, 11.71], [10.076, 9.388, 13.27], [2.951, 3.574, 10.872], [0.644, 3.569, 9.055], [4.739, 2.2, 7.9], [10.146, 8.079, 6.773], [4.772, 8.794, 7.162], [7.974, 8.023, 11.31], [6.522, 4.073, 8.235], [7.016, 1.912, 6.623], [3.622, 9.763, 9.34], [6.17, 6.789, 8.282], [7.626, 9.339, 10.439], [5.922, 2.996, 7.144], [5.887, 7.631, 6.909], [7.865, 0.423, 10.354], [8.675, 8.676, 7.256], [3.609, 4.94, 16.926], [8.685, 10.321, 7.305], [0.732, 2.303, 11.308], [0.257, 4.085, 6.448], [2.465, 3.141, 7.072], [4.853, 5.877, 13.048], [2.119, 8.528, 7.591], [7.323, 1.287, 9.072], [10.026, 3.853, 7.901], [3.101, 0.407, 7.004], [5.366, 3.873, 5.884], [5.918, 6.015, 11.862], [0.922, 7.451, 7.653], [4.788, 2.589, 20.249], [3.296, 2.554, 13.336], [9.201, 5.213, 8.302], [3.864, 2.58, 11.838], [5.508, 5.431, 10.38], [3.167, 1.871, 7.752], [7.318, 8.254, 6.419], [9.573, 2.476, 23.987], [8.218, 9.479, 25.447], [2.968, 5.975, 25.457], [8.218, 5.975, 25.449], [9.586, 5.974, 23.98], [6.917, 4.223, 25.086], [9.586, 9.477, 23.978], [2.671, 2.002, 17.376], [6.074, 9.469, 13.785], [4.11, 7.667, 19.77], [1.671, 7.725, 25.087], [6.923, 7.726, 25.078], [1.447, 1.926, 21.358], [8.16, 0.739, 23.497], [5.768, 2.478, 25.515], [2.047, 4.02, 18.171], [2.973, 7.81, 21.292], [2.91, 4.218, 23.506], [3.895, 0.579, 14.478], [1.663, 0.727, 25.094], [0.665, 5.711, 17.968], [3.84, 9.502, 21.923], [9.413, 5.908, 21.826], [1.955, 6.655, 15.636], [5.385, 4.586, 17.861], [0.516, 2.476, 25.517], [5.439, 4.223, 23.702], [10.448, 2.556, 20.292], [10.393, 9.323, 20.076], [4.334, 5.976, 23.985], [0.19, 4.223, 23.704], [5.778, 5.981, 25.507], [6.014, 4.487, 15.738], [9.456, 9.192, 21.784], [2.922, 7.728, 23.503], [5.438, 0.73, 23.702], [4.322, 2.477, 23.994], [9.205, 2.693, 21.875], [2.959, 0.769, 21.415], [9.103, 4.281, 19.804], [5.779, 9.474, 25.508], [8.182, 3.213, 11.38], [5.449, 7.727, 23.691], [8.753, 4.658, 15.434], [6.916, 0.728, 25.086], [4.066, 3.591, 19.145], [4.333, 9.477, 23.986], [0.736, 1.894, 16.381], [2.959, 2.478, 25.475], [8.104, 7.571, 21.407], [8.161, 4.217, 23.498], [7.82, 4.115, 21.348], [0.526, 5.979, 25.511], [1.368, 4.378, 20.053], [2.967, 9.479, 25.459], [4.192, 2.39, 21.759], [0.19, 0.73, 23.703], [2.909, 0.739, 23.508], [2.788, 0.227, 18.16], [1.131, 7.498, 20.581], [1.665, 4.223, 25.093], [8.21, 2.478, 25.466], [5.587, 5.805, 19.274], [0.2, 7.726, 23.694], [9.983, 0.708, 19.905], [8.173, 7.728, 23.493], [0.227, 5.721, 16.007], [10.461, 5.868, 19.969], [1.983, 9.989, 19.928], [0.526, 9.473, 25.51], [4.324, 6.324, 21.776], [9.237, 7.531, 19.705], [6.322, 3.035, 20.452], [8.932, 4.378, 13.014], [8.962, 9.584, 18.4], [6.408, 1.1, 15.827], [4.141, 1.12, 19.654], [2.936, 1.519, 14.193], [6.813, 3.068, 17.733], [9.267, 9.647, 14.659], [7.294, 5.939, 17.563], [5.138, 9.633, 15.28], [7.372, 2.782, 15.894], [0.486, 2.696, 18.284], [7.177, 8.867, 16.335], [10.492, 5.912, 13.696], [6.821, 5.894, 21.402], [6.384, 8.15, 20.695], [7.402, 6.592, 15.884], [9.202, 1.459, 16.249], [9.151, 9.64, 16.598], [2.434, 5.028, 13.613], [7.64, 7.073, 14.194], [10.142, 3.202, 13.575], [9.482, 7.394, 16.317], [3.712, 6.033, 14.878], [7.327, 2.734, 13.68], [5.082, 7.184, 15.737], [2.137, 8.154, 13.346], [3.328, 8.176, 13.986], [4.12, 9.778, 16.939]]}, "structure_after_r2SCAN": {"cell_angstrom": [10.5, 10.5, 31.0], "elements": "O Si O O O O Si O O O Si O O O Si O O Si O Si O Si O O O Si O Si Si O Si Si O O O O Si O O O O O Si O O O O O Si Si Si Si O O O O O O O O Si O O Si Si Si O O Si O Si O Hf O O O Hf Hf Hf O O O Hf Hf O O O Hf Hf O O Hf O O O O Hf O O Hf Hf Hf O O O O O O Hf O Hf O O O O O Hf O Hf Hf O Hf O Hf O O O O O O Hf O Hf O O O O O Hf Hf O O O O O U O O O B O O O U U O O O O O U O U O O O O U O O B O O", "tags": "10101111011001011011101010001011110111000010000100101010010000010110110022222221112212211212111112211222112221112121212121212121221122121211121111111111111111111111111111111", "positions_angstrom": [[0.235, 10.348, 17.085], [9.276, 6.598, 9.2], [1.333, 10.26, 10.676], [2.996, 5.014, 5.483], [6.894, 0.822, 11.646], [0.717, 8.792, 13.814], [0.982, 5.682, 12.767], [9.326, 0.428, 10.232], [1.563, 6.036, 7.214], [8.548, 6.577, 10.657], [0.085, 0.675, 11.183], [9.256, 2.443, 7.768], [2.486, 1.594, 9.208], [10.108, 0.272, 12.65], [8.118, 1.306, 7.657], [8.886, 8.433, 12.324], [6.93, 5.162, 12.571], [5.619, 5.34, 8.754], [3.571, 0.947, 11.43], [2.77, 0.332, 10.192], [1.578, 7.13, 12.398], [3.418, 9.474, 7.738], [5.193, 2.905, 11.856], [8.483, 7.932, 8.682], [1.279, 1.561, 14.785], [4.455, 5.193, 6.186], [5.246, 6.572, 5.824], [1.819, 4.564, 6.551], [4.595, 6.84, 20.549], [4.248, 5.209, 7.844], [6.683, 2.34, 12.111], [1.16, 3.528, 10.608], [0.548, 3.936, 16.197], [0.524, 4.816, 11.444], [0.328, 7.123, 9.147], [6.307, 7.445, 11.698], [9.794, 9.343, 13.296], [2.749, 3.514, 10.993], [0.644, 3.569, 9.055], [4.739, 2.2, 7.9], [10.146, 8.079, 6.773], [4.772, 8.794, 7.162], [7.763, 7.961, 11.248], [6.522, 4.073, 8.235], [7.016, 1.912, 6.623], [3.622, 9.763, 9.34], [6.17, 6.789, 8.282], [7.364, 9.255, 10.348], [5.922, 2.996, 7.144], [5.887, 7.631, 6.909], [7.708, 0.325, 10.335], [8.675, 8.676, 7.256], [3.128, 4.88, 16.897], [8.685, 10.321, 7.305], [0.522, 2.209, 11.249], [0.257, 4.085, 6.448], [2.465, 3.141, 7.072], [4.505, 5.864, 12.993], [2.119, 8.528, 7.591], [7.323, 1.287, 9.072], [10.026, 3.853, 7.901], [3.101, 0.407, 7.004], [5.366, 3.873, 5.884], [5.648, 5.98, 11.885], [0.922, 7.451, 7.653], [4.028, 2.573, 20.284], [3.044, 2.485, 13.442], [9.201, 5.213, 8.302], [3.625, 2.492, 11.948], [5.387, 5.384, 10.363], [3.167, 1.871, 7.752], [7.318, 8.254, 6.419], [8.704, 2.48, 24.032], [7.349, 9.484, 25.493], [2.099, 5.98, 25.503], [7.349, 5.98, 25.494], [8.717, 5.979, 24.026], [6.048, 4.228, 25.132], [8.717, 9.481, 24.024], [1.964, 1.908, 17.504], [5.536, 9.41, 13.875], [3.267, 7.698, 19.8], [0.802, 7.73, 25.133], [6.054, 7.731, 25.124], [0.632, 1.889, 21.306], [7.291, 0.744, 23.542], [4.899, 2.482, 25.561], [1.338, 4.018, 18.32], [2.154, 7.799, 21.358], [2.041, 4.222, 23.552], [3.306, 0.4, 14.481], [0.794, 0.732, 25.14], [0.087, 5.757, 18.024], [2.994, 9.502, 21.954], [8.552, 5.881, 21.848], [1.56, 6.598, 15.63], [4.799, 4.497, 17.994], [-0.353, 2.48, 25.562], [4.57, 4.228, 23.748], [9.599, 2.506, 20.298], [9.58, 9.303, 20.143], [3.465, 5.98, 24.03], [-0.679, 4.228, 23.75], [4.909, 5.985, 25.552], [5.489, 4.414, 15.722], [8.61, 9.215, 21.811], [2.053, 7.732, 23.548], [4.569, 0.734, 23.748], [3.452, 2.482, 24.039], [8.378, 2.685, 21.879], [2.162, 0.775, 21.475], [8.328, 4.292, 19.818], [4.91, 9.479, 25.554], [7.927, 3.137, 11.431], [4.58, 7.732, 23.736], [8.259, 4.615, 15.382], [6.048, 0.733, 25.131], [3.313, 3.584, 19.177], [3.464, 9.482, 24.032], [0.174, 1.935, 16.405], [2.09, 2.483, 25.521], [7.255, 7.59, 21.457], [7.292, 4.221, 23.544], [7.062, 4.178, 21.407], [-0.342, 5.984, 25.557], [0.588, 4.393, 20.122], [2.098, 9.483, 25.504], [3.417, 2.386, 21.773], [-0.679, 0.735, 23.749], [2.04, 0.744, 23.553], [2.184, 0.138, 18.264], [0.305, 7.514, 20.652], [0.796, 4.227, 25.139], [7.341, 2.482, 25.512], [4.796, 5.91, 19.199], [-0.669, 7.731, 23.739], [9.129, 0.688, 19.844], [7.304, 7.732, 23.539], [-0.188, 5.768, 16.063], [9.66, 5.877, 20.034], [1.2, 10.002, 19.917], [-0.343, 9.478, 25.555], [3.508, 6.318, 21.775], [8.424, 7.516, 19.763], [5.538, 3.126, 20.356], [8.606, 4.325, 13.08], [8.376, 9.442, 18.327], [5.777, 1.105, 15.746], [3.428, 1.089, 19.684], [2.497, 1.482, 14.252], [6.23, 2.946, 17.705], [8.884, 9.679, 14.59], [6.757, 5.815, 17.602], [4.613, 9.576, 15.37], [6.824, 2.743, 15.882], [-0.224, 2.728, 18.288], [6.74, 8.846, 16.303], [10.144, 5.851, 13.696], [5.981, 5.903, 21.355], [5.554, 8.185, 20.735], [6.938, 6.541, 15.949], [8.607, 1.478, 16.211], [8.691, 9.627, 16.554], [2.077, 4.902, 13.682], [7.196, 7.029, 14.264], [9.836, 3.152, 13.588], [9.003, 7.387, 16.312], [3.348, 5.908, 14.945], [7.039, 2.607, 13.704], [4.656, 7.092, 15.831], [1.798, 8.046, 13.441], [2.992, 8.06, 14.087], [3.571, 9.751, 17.001]]}, "run_times": ["melt and quench of 2 cells with the learned potential PET-MAD, 64 runs (173 atoms): 2,401 to 6,276 s each on 4 vCPUs (AMD EPYC, Intel Xeon).", "r²SCAN relaxation, 126 runs (173 atoms): 574 to 7,458 s each on 16 vCPUs (AMD EPYC, Intel Xeon).", "HSE06 single point, 4 runs (173 atoms): 693 to 2,666 s each on 16 vCPUs (AMD EPYC, Intel Xeon)."]}